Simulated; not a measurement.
{"formula": "Mn3Ni7Ge2", "space_group": "I4/mmm", "property": "optical response and colour of a metal", "method": {"name": "r²SCAN", "program": "dft", "known_error": "In our tests on 21 metals, its reflectance near 633 nm missed the measured one by 4 percentage points in the median, but by 19 to 28 in copper, TiN and AuAl₂, and in an earlier test by 38 in VN."}, "notes": ["The spectrum is that of independent particles, without local fields or spin–orbit coupling. The free electrons' damping isn't calculated, but taken as 0.1 eV. The transitions between bands are smeared by 0.1 eV, and their lifetimes, which would smooth peaks and dips, are left out.", "A reflectance is a flat surface's at normal incidence, and the colour is that of its mirror reflection in daylight. They and ε are means over polarisations. The film is free-standing and has that mean ε, and the sunlight is AM1.5G. The sphere is far smaller than the wavelength, and a value for a range is a mean over photon energy.", "These are the figures of the magnetic order that is given, and can change much with that order. The plasma energy and colour can be far off if the moments are false.", "The lowest plasmon is taken as the first energy at which ε₁ rises through zero with an ε₂ under 2, or under 5 if that zero is sharp. The strongest peak of energy loss can lie far higher. Over 8 eV ε₁ often grazes zero, so the plasmon can be many eV wide, and another zero could have counted. Its energy hasn't been tested against measurement.", "The remaining notes are on the crystal's structure and ground state.", "r²SCAN can give a metal moments that are too large, or that the real one lacks, and can choose the wrong order."], "structure": {"cell": {"a": 3.73, "c": 20.341}, "sites": [["Mn", "2a", 0, 0, 0], ["Mn", "4e", 0, 0, 0.1649], ["Ni", "2b", 0, 0, 0.5], ["Ni", "4d", 0, 0.5, 0.25], ["Ni", "8g", 0, 0.5, 0.0835], ["Ge", "4e", 0, 0, 0.3337]], "relaxed_in": "r²SCAN", "starting_structure": "a calculated one from the Alexandria database"}, "values": {"unscreened_plasma_energy_of_free_electrons_eV": 4.36, "least_unscreened_plasma_energy_over_polarisations_eV": 3.89, "polarisation_of_plasmon_and_onset": "across c", "lowest_plasmon_eV": 17.22, "interband_onset_eV": null, "reflectance_percent": {"450 nm": 55, "550 nm": 57, "633 nm": 56, "650 nm": 56}, "permittivity_at_633_nm": {"ε1": -0.52, "ε2": 21}, "interband_ε2": {"0.5 eV": 76, "0.75 eV": 57, "1 eV": 36, "1.25 eV": 28, "1.5 eV": 24, "2 eV": 22, "3 eV": 13, "5 eV": 8.4}, "plasmonic_quality_−ε1/ε2_at_633_nm": 0.02, "colour_CIELAB": {"L*": 80, "a*": -1, "b*": 2, "C*": 2}, "sunlight_absorbed_by_an_opaque_piece_percent": 39, "daylight_through_a_10_nm_film_percent": 22, "width_of_hyperbolic_range_eV": 0.0, "absorption_of_a_small_sphere_in_water_um2_per_um3": {"400 to 700 nm": 15, "700 to 1350 nm": 5.4}, "mean_interband_ε2_from_800_to_2500_nm": 41}, "ground_state": {"method": "r²SCAN", "program": "dft", "energy_above_hull_meV_per_atom": 25, "magnetic_order": "ferromagnetic"}, "notes_on_the_results": {"notes": ["The free electrons' plasma energy is 4.36 eV (4.6 across c and 3.9 along c). The plasmon is given for light polarised across c, where the crystal conducts best. That polarisation's ε₁ first rises through zero at 1.45 eV, but with an ε₂ of 20 that is too damped to count as a plasmon. The lowest zero that is sharp, or has little loss, is the plasmon at 17.22 eV.", "For light polarised across c, the ε₂ of the transitions between bands is already over 1 at 0.3 eV, the lowest energy that is looked at, so no onset is given. A clear window, in which it stays under 1 just above the plasmon, is looked for only where the plasmon lies under 5 eV.", "At 633 nm, by axis, ε is 2.4 + 21i across c and −6.4 + 22i along c. Depending on the polarisation, it reflects 53% across c and 61% along c, a contrast of 8 points.", "The absorption of a small sphere of it in water has no strong, clear peak between 0.5 and 5 eV, but rises to 57 μm² per μm³ by 5 eV. The sphere's plasmon needs ε₁ near −3.5 and a small ε₂.", "From 1.46 eV to 2.12 eV, ε₁ is negative for one polarisation and positive for another. But to count as hyperbolic it has to be larger in size than ε₂ in both, and no such range is 0.05 eV wide. Within that stretch it comes nearest at 1.92 eV, where ε is 2.5 + 21i across c and −7.0 + 21i along c."]}, "run_times": {"this_property": ["r²SCAN single point with independent-particle optics (12 atoms, 675 k-points, 208 bands, k·p interpolation between the k-points, spin-polarised): 1.9 min on 16 vCPUs (AMD EPYC)."]}}